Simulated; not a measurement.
{"formula": "MgB9N", "space_group": "R-3m", "property": "shifts of the vibrations at Γ with pressure", "method": {"name": "harmonic modes at Γ, from force constants by perturbation theory in r²SCAN, in cells with 2% less and more volume, with the shape and atoms relaxed", "program": "The DFT code, with our own scripts for the modes and their slopes", "known_error": "In our tests on 14 insulators without moments, half of 62 measured slopes, all under 10 cm⁻¹ per GPa, were met within 0.4, and nine in ten within 1.1."}, "notes": ["A Grüneisen parameter is −d ln ν/d ln V, and a slope is that times the frequency over the bulk modulus, both at zero pressure and 0 K.", "In our tests, two codes' Grüneisen parameters differed by up to 0.15 for lines above 170 cm⁻¹, and mostly by up to 0.4 for those from 90 to 150, and none under 90 was compared. For a line near 90 cm⁻¹ that pressure softens fast, they were −5.9 and −4.4.", "Polar modes are taken at their transverse frequencies.", "The remaining notes are on the crystal's structure and ground state.", "The gap in r²SCAN is typically 20 to 30% too narrow, by our tests."], "structure": {"cell": {"a": 5.478, "c": 19.987}, "sites": [["Mg", "6c", 0, 0, 0.1959], ["B", "18h", 0.1059, 0.8941, 0.5361], ["B", "18h", 0.1078, 0.8922, 0.0676], ["B", "18h", 0.1562, 0.8438, 0.6827], ["N", "6c", 0, 0, 0.3004]], "relaxed_in": "r²SCAN", "starting_structure": "a measured one from the Crystallography Open Database"}, "values": {"highest_mode_slope_cm-1_per_GPa": 8.0, "highest_mode_gruneisen_parameter": 1.43, "least_gruneisen_parameter_of_modes_from_50_cm-1": -0.15, "modes": [{"frequency_cm-1": 136, "symmetry": "Eu", "allowed_in": "infrared", "gruneisen_parameter": 3.4, "slope_cm-1_per_GPa": 2.1, "kinetic_energy_and_motion": "Mg 81%, B 16%"}, {"frequency_cm-1": 172, "symmetry": "Eg", "allowed_in": "Raman", "gruneisen_parameter": 1.8, "slope_cm-1_per_GPa": 1.4, "kinetic_energy_and_motion": "Mg 89%"}, {"frequency_cm-1": 241, "symmetry": "A1g", "allowed_in": "Raman", "gruneisen_parameter": 1.37, "slope_cm-1_per_GPa": 1.5, "kinetic_energy_and_motion": "Mg 87%"}, {"frequency_cm-1": 286, "symmetry": "Eg", "allowed_in": "Raman", "gruneisen_parameter": 0.33, "slope_cm-1_per_GPa": 0.4, "kinetic_energy_and_motion": "B 89%"}, {"frequency_cm-1": 293, "symmetry": "A2u", "allowed_in": "infrared", "gruneisen_parameter": 1.67, "slope_cm-1_per_GPa": 2.3, "kinetic_energy_and_motion": "Mg 70%, B 27%"}, {"frequency_cm-1": 313, "symmetry": "A2g", "allowed_in": "neither Raman nor infrared", "gruneisen_parameter": -0.15, "slope_cm-1_per_GPa": -0.2, "kinetic_energy_and_motion": "B 100%"}, {"frequency_cm-1": 420, "symmetry": "Eu", "allowed_in": "infrared", "gruneisen_parameter": 0.89, "slope_cm-1_per_GPa": 1.7, "kinetic_energy_and_motion": "B 87%"}, {"frequency_cm-1": 438, "symmetry": "A1u", "allowed_in": "neither Raman nor infrared", "gruneisen_parameter": 1.32, "slope_cm-1_per_GPa": 2.7, "kinetic_energy_and_motion": "B 100%"}, {"frequency_cm-1": 505, "symmetry": "A2u", "allowed_in": "infrared", "gruneisen_parameter": 0.96, "slope_cm-1_per_GPa": 2.2, "kinetic_energy_and_motion": "B 51%, N 39%"}, {"frequency_cm-1": 529, "symmetry": "Eg", "allowed_in": "Raman", "gruneisen_parameter": 0.44, "slope_cm-1_per_GPa": 1.1, "kinetic_energy_and_motion": "B 60%, N 40%"}, {"frequency_cm-1": 543, "symmetry": "A2g", "allowed_in": "neither Raman nor infrared", "gruneisen_parameter": 0.13, "slope_cm-1_per_GPa": 0.3, "kinetic_energy_and_motion": "B 100%"}, {"frequency_cm-1": 550, "symmetry": "A1g", "allowed_in": "Raman", "gruneisen_parameter": 0.82, "slope_cm-1_per_GPa": 2.1, "kinetic_energy_and_motion": "N 71%, B 16%"}, {"frequency_cm-1": 561, "symmetry": "Eu", "allowed_in": "infrared", "gruneisen_parameter": 1.03, "slope_cm-1_per_GPa": 2.7, "kinetic_energy_and_motion": "B 99%"}, {"frequency_cm-1": 585, "symmetry": "Eg", "allowed_in": "Raman", "gruneisen_parameter": 0.22, "slope_cm-1_per_GPa": 0.6, "kinetic_energy_and_motion": "B 96%"}, {"frequency_cm-1": 637, "symmetry": "Eg", "allowed_in": "Raman", "gruneisen_parameter": 0.99, "slope_cm-1_per_GPa": 2.9, "kinetic_energy_and_motion": "B 99%"}, {"frequency_cm-1": 648, "symmetry": "Eu", "allowed_in": "infrared", "gruneisen_parameter": 0.77, "slope_cm-1_per_GPa": 2.3, "kinetic_energy_and_motion": "B 100%"}, {"frequency_cm-1": 653, "symmetry": "A1u", "allowed_in": "neither Raman nor infrared", "gruneisen_parameter": 0.71, "slope_cm-1_per_GPa": 2.1, "kinetic_energy_and_motion": "B 100%"}, {"frequency_cm-1": 674, "symmetry": "Eu", "allowed_in": "infrared", "gruneisen_parameter": 0.76, "slope_cm-1_per_GPa": 2.4, "kinetic_energy_and_motion": "B 99%"}, {"frequency_cm-1": 684, "symmetry": "A2u", "allowed_in": "infrared", "gruneisen_parameter": 0.77, "slope_cm-1_per_GPa": 2.4, "kinetic_energy_and_motion": "B 57%, N 42%"}, {"frequency_cm-1": 699, "symmetry": "A1g", "allowed_in": "Raman", "gruneisen_parameter": 1.15, "slope_cm-1_per_GPa": 3.7, "kinetic_energy_and_motion": "B 100%"}, {"frequency_cm-1": 760, "symmetry": "Eg", "allowed_in": "Raman", "gruneisen_parameter": 0.98, "slope_cm-1_per_GPa": 3.5, "kinetic_energy_and_motion": "B 100%"}, {"frequency_cm-1": 773, "symmetry": "A2g", "allowed_in": "neither Raman nor infrared", "gruneisen_parameter": 0.87, "slope_cm-1_per_GPa": 3.1, "kinetic_energy_and_motion": "B 100%"}, {"frequency_cm-1": 780, "symmetry": "A1g", "allowed_in": "Raman", "gruneisen_parameter": 0.86, "slope_cm-1_per_GPa": 3.1, "kinetic_energy_and_motion": "B 89%"}, {"frequency_cm-1": 800, "symmetry": "A1u", "allowed_in": "neither Raman nor infrared", "gruneisen_parameter": 1.17, "slope_cm-1_per_GPa": 4.3, "kinetic_energy_and_motion": "B 100%"}, {"frequency_cm-1": 802, "symmetry": "Eg", "allowed_in": "Raman", "gruneisen_parameter": 1.09, "slope_cm-1_per_GPa": 4.0, "kinetic_energy_and_motion": "B 95%"}, {"frequency_cm-1": 802, "symmetry": "Eu", "allowed_in": "infrared", "gruneisen_parameter": 1.17, "slope_cm-1_per_GPa": 4.4, "kinetic_energy_and_motion": "B 97%"}, {"frequency_cm-1": 811, "symmetry": "Eu", "allowed_in": "infrared", "gruneisen_parameter": 0.86, "slope_cm-1_per_GPa": 3.2, "kinetic_energy_and_motion": "B 89%"}, {"frequency_cm-1": 813, "symmetry": "A1g", "allowed_in": "Raman", "gruneisen_parameter": 0.95, "slope_cm-1_per_GPa": 3.6, "kinetic_energy_and_motion": "B 95%"}, {"frequency_cm-1": 818, "symmetry": "A2u", "allowed_in": "infrared", "gruneisen_parameter": 1.19, "slope_cm-1_per_GPa": 4.5, "kinetic_energy_and_motion": "B 98%"}, {"frequency_cm-1": 837, "symmetry": "Eg", "allowed_in": "Raman", "gruneisen_parameter": 0.94, "slope_cm-1_per_GPa": 3.6, "kinetic_energy_and_motion": "B 92%"}, {"frequency_cm-1": 875, "symmetry": "Eg", "allowed_in": "Raman", "gruneisen_parameter": 1.0, "slope_cm-1_per_GPa": 4.0, "kinetic_energy_and_motion": "B 100%"}, {"frequency_cm-1": 878, "symmetry": "Eu", "allowed_in": "infrared", "gruneisen_parameter": 0.74, "slope_cm-1_per_GPa": 3.0, "kinetic_energy_and_motion": "B 77%, N 23%"}, {"frequency_cm-1": 918, "symmetry": "A1g", "allowed_in": "Raman", "gruneisen_parameter": 1.11, "slope_cm-1_per_GPa": 4.7, "kinetic_energy_and_motion": "B 100%"}, {"frequency_cm-1": 941, "symmetry": "A2u", "allowed_in": "infrared", "gruneisen_parameter": 0.89, "slope_cm-1_per_GPa": 3.9, "kinetic_energy_and_motion": "B 96%"}, {"frequency_cm-1": 1040, "symmetry": "A2u", "allowed_in": "infrared", "gruneisen_parameter": 0.98, "slope_cm-1_per_GPa": 4.7, "kinetic_energy_and_motion": "B 99%; stretches B–N"}, {"frequency_cm-1": 1056, "symmetry": "A1g", "allowed_in": "Raman", "gruneisen_parameter": 1.13, "slope_cm-1_per_GPa": 5.5, "kinetic_energy_and_motion": "B 98%; stretches B–N"}, {"frequency_cm-1": 1084, "symmetry": "Eu", "allowed_in": "infrared", "gruneisen_parameter": 1.32, "slope_cm-1_per_GPa": 6.6, "kinetic_energy_and_motion": "B 65%, N 35%; stretches B–N"}, {"frequency_cm-1": 1096, "symmetry": "Eg", "allowed_in": "Raman", "gruneisen_parameter": 1.24, "slope_cm-1_per_GPa": 6.3, "kinetic_energy_and_motion": "B 67%, N 33%; stretches B–N"}, {"frequency_cm-1": 1114, "symmetry": "Eg", "allowed_in": "Raman", "gruneisen_parameter": 1.27, "slope_cm-1_per_GPa": 6.6, "kinetic_energy_and_motion": "B 92%"}, {"frequency_cm-1": 1138, "symmetry": "Eu", "allowed_in": "infrared", "gruneisen_parameter": 1.36, "slope_cm-1_per_GPa": 7.2, "kinetic_energy_and_motion": "B 100%"}, {"frequency_cm-1": 1153, "symmetry": "A2u", "allowed_in": "infrared", "gruneisen_parameter": 1.22, "slope_cm-1_per_GPa": 6.5, "kinetic_energy_and_motion": "B 100%"}, {"frequency_cm-1": 1210, "symmetry": "A1g", "allowed_in": "Raman", "gruneisen_parameter": 1.43, "slope_cm-1_per_GPa": 8.0, "kinetic_energy_and_motion": "B 100%"}], "bulk_modulus_GPa": 215, "percent_change_of_axes_for_1_percent_of_volume": {"a": 0.3, "c": 0.4}}, "ground_state": {"method": "r²SCAN", "program": "dft", "energy_above_hull_meV_per_atom": 0, "magnetic_order": "none"}, "notes_on_the_results": {"notes": ["A separate calculation of its harmonic spectrum, by frozen waves, found no imaginary mode at its own wavevectors."]}, "run_times": {"this_property": ["r²SCAN relaxation in a fixed cell, 5 runs (22 atoms, 245 k-points): from 8 s (3 steps) to 13 s (2 steps) on 16 vCPUs, summing to 53 s.", "r²SCAN DFPT Γ-point phonons with their ground state, 3 runs (22 atoms, 108 k-points): 69 s to 4.2 min each on 16 vCPUs (AMD EPYC), summing to 7.3 min.", "Together these used 2.2 vCPU-hours."]}}